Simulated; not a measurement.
{"formula": "La3BO3N2", "space_group": "Pnma", "property": "doping limits", "method": {"name": "r²SCAN supercells of the charged native defects, at one k-point, relaxed in VASP, given their energies by single points in our DFT code, corrected for their size, and set against HSE06's band edges", "program": "VASP 6.6.1 for the supercells' structures, with our DFT code for their energies, our DFT code for the band edges and the permittivity, and pydefect 0.10.1 for the correction", "known_error": "Where two crystals' limits differed by 0.75 eV or more, the one with the lower value had reached the higher measured carrier density in 26 of 26 p-type pairs, mostly against three oxides, and 36 of 47 n-type ones, and in wide gaps the limits can be too hopeful by 0.7 eV or more. Those tests had VASP's energies for the supercells, and not our DFT code's. The cells weren't relaxed again in our DFT code, which would usually change the energies only slightly."}, "notes": ["The limits are from vacancies of La, B, O and N; the vacancy of a whole BN₂O ion; interstitial La, B, O and N; the antisites O on N, O on La, O on B, N on La, N on B, La on O, La on N, B on O, N on O and B on N. Net charges are in brackets, with any spin. With its electrons paired, each is taken at its usual charges, or, if it has none, at growing charges of both signs, up to one that is too great for it, and beyond 4 only as far as its ions' full charges lead. Unpaired electrons are tried where one of those states has a level for them. A listed state needn't be the defect's stable one anywhere in the gap, and at a high charge may include carriers that the host traps beside it. No molecular ion was calculated as an interstitial. The supercell has 108 atoms, and its images lie 11.0 Å apart. There, at one mean-value k-point, away from Γ, VASP relaxed 205 defect structures with PBEsol, and then, with r²SCAN, each defect's best at each charge that it held. A relaxation stops, often at its first step in the second functional, once it is predicted to gain under 4 meV more in the first or 8 meV in the second, and that gain is counted. One that runs out of steps may have up to 50 meV left. The size correction (after Kumagai and Oba) uses a static permittivity of 23 to 28 by axis.", "A limit is the Fermi level at which the first of these native defects costs nothing, and says nothing of whether a dopant dissolves or is shallow.", "The remaining notes are on the crystal's structure and ground state.", "The gap in r²SCAN is typically 20 to 30% too narrow, by our tests."], "structure": {"cell": {"a": 12.721, "b": 3.706, "c": 11.029}, "sites": [["La", "4c", 0.1146, 0.25, 0.1101], ["La", "4c", 0.1275, 0.25, 0.7253], ["La", "4c", 0.3844, 0.25, 0.9172], ["B", "4c", 0.2902, 0.25, 0.4181], ["O", "4c", 0.4032, 0.25, 0.4211], ["O", "4c", 0.4464, 0.25, 0.7102], ["O", "4c", 0.4668, 0.25, 0.1102], ["N", "4c", 0.2329, 0.25, 0.5319], ["N", "4c", 0.2384, 0.25, 0.3002]], "relaxed_in": "r²SCAN", "starting_structure": "a calculated one from the Materials Project"}, "values": {"host_band_gap_eV": 2.15, "p_type_limit_above_valence_band_eV": 1.45, "n_type_limit_below_conduction_band_eV": -0.17, "growth_for_these_limits": "the best for each doping"}, "ground_state": {"method": "r²SCAN", "program": "our DFT code", "energy_above_hull_meV_per_atom": 7, "magnetic_order": "none"}, "notes_on_the_results": {"notes": ["Aligned by the mean electrostatic potential, HSE06's valence-band top lies 0.52 eV below r²SCAN's, and its conduction-band bottom 0.13 eV above r²SCAN's, whose gap is 1.50 eV with the supercell's settings. The chemical potentials are bounded by the crystal's competing phases, calculated in our DFT code with r²SCAN at 0 K, and by N₂ and O₂ at 1000 K and 1 bar, with free energies from CODATA and the NIST-JANAF tables. Any lower form of its own formula is ignored. These energies put the crystal 7 meV per atom above its competing phases of other formulas, which is within the functional's error, so it is taken as level with them, which narrows the chemical potentials' range or fixes them.", "The formation energies and limits are from single points in our DFT code with r²SCAN, at the same k-point, on the structures that VASP relaxed in that functional. The elements' energies are our DFT code's too, as the chemical potentials are. The structures, the spins and the orbitals that decide which states count are VASP's. So are r²SCAN's own gap and band edges above.", "p-type limit: 1.45 eV, counted from the valence-band top into the gap. With the Fermi level there, O on N (+) costs nothing. This is with chemical potentials, counted from the elements at 0 K, of −2.47 eV for La, −1.73 eV for B, −4.49 eV for O and −1.03 eV for N, in equilibrium with N₂ gas at 1000 K and 1 bar, solid BN from the Materials Project, solid La₆BO₆N₃ from the Materials Project, solid La₂O₃ from the Materials Project and solid LaBN₂ from the Materials Project.", "In that growth, with the Fermi level at the valence-band top, the formation energies, in the order in which the donors would pin it, are −1.45 eV for O on N (+), −2.65 eV for the O vacancy (2+), −3.47 eV for the BN₂O vacancy (4+, spin 1/2), −2.38 eV for the N vacancy (3+), −3.86 eV for B on O (5+), −3.60 eV for the BN₂O vacancy (5+), −2.48 eV for B on O (4+, spin 1/2), −1.07 eV for the N vacancy (2+, spin 1/2), −2.06 eV for La on O (5+), −0.63 eV for B on O (3+), −1.26 eV for La on N (6+), −0.41 eV for La on N (5+, spin 1/2), 0.49 eV for La on N (4+), 0.71 eV for La on O (4+, spin 1/2), 0.37 eV for the N vacancy (+), 2.66 eV for La on O (3+), 1.81 eV for interstitial N (2+, spin 1/2), 2.03 eV for N on B (2+), 2.22 eV for B on O (2+, spin 1/2), 2.31 eV for interstitial N (+, spin 1), 4.63 eV for La on O (2+, spin 1/2), 3.33 eV for B on O (+), 10.21 eV for N on La (2+), 6.65 eV for La on O (+), 7.97 eV for O on B (+) and 9.38 eV for N on La (+, spin 1/2). The energy of interstitial N (3+) isn't given, since its structure may not be the lowest. The energy of interstitial La (3+) isn't given, since its structure may not be the lowest. The energy of interstitial B (3+) isn't given, since its structure may not be the lowest. Where a defect costs more at a greater charge, by these energies it never takes that charge with the Fermi level in the gap. For a lower form of interstitial N (3+) there is only a rough estimate from PBEsol, by which it would pin the Fermi level later. O on N (+) has 1 B at 1.43 Å, where N had 1 B at 1.45 Å.", "n-type limit: −0.17 eV, counted from the conduction-band bottom into the gap, and so inside the band. Only with the Fermi level there would N on O (−) cost nothing. By HSE06's edges that is too near the edge to tell whether n-type doping is hindered. This is with chemical potentials, counted from the elements at 0 K, of −1.26 eV for La, −0.52 eV for B, −5.30 eV for O and −2.24 eV for N, in equilibrium with solid BN from the Materials Project, solid La₆BO₆N₃ from the Materials Project, solid La₂O₃ from the Materials Project, solid LaBN₂ from the Materials Project and solid LaB₆ from the Materials Project.", "In that growth, with the Fermi level at the conduction-band bottom, the formation energies, in the order in which the acceptors would pin it, are 0.17 eV for N on O (−), 3.91 eV for B on O (3−), 3.99 eV for the La vacancy (3−), 4.18 eV for the B vacancy (3−), 3.32 eV for B on O (2−, spin 1/2), 3.37 eV for B on N (2−), 8.21 eV for N on La (4−), 4.56 eV for the B vacancy (2−, spin 1/2), 5.13 eV for the La vacancy (2−, spin 1/2), 7.94 eV for O on La (3−), 8.10 eV for N on La (3−, spin 1/2), 3.02 eV for B on N (−, spin 1/2), 3.14 eV for B on O (−), 3.78 eV for interstitial O (−, spin 1/2), 9.14 eV for O on La (2−, spin 1/2), 10.46 eV for N on La (2−), 8.97 eV for O on B (−), 10.72 eV for N on La (−, spin 1/2) and 10.85 eV for O on La (−). The energy of interstitial N (−) isn't given, since its structure may not be the lowest. The energy of interstitial O (2−) isn't given, since its structure may not be the lowest. The energy of interstitial N (3−) isn't given, since its structure may not be the lowest. Where a defect costs more at a greater charge, by these energies it never takes that charge with the Fermi level in the gap. For interstitial N (2−), O on La (5−), O on B (3−) and a lower form of N on La (2−) there is only a rough estimate from PBEsol, by which each would pin the Fermi level later. N on O (−) has 1 B at 1.46 Å, where O had 1 B at 1.44 Å.", "O on La (+), O on B (3+), O on B (2+), N on La (4+) and N on La (3+) are left out, since each doesn't hold that charge here, and takes electrons from the valence band or from distant atoms. La on N (2+), the N vacancy (3−), the N vacancy (−), the N vacancy (2−), O on B (5−), O on B (4−), N on La (6−), N on La (5−), La on O (−), La on O (3−), La on O (2−), La on N (2−) and La on N (−) are left out, since each doesn't hold that charge here, and gives electrons to the conduction band or to distant atoms. Whether a defect holds a charge was tested only in PBEsol or r²SCAN, so a state that is left out might be held with the Fermi level between r²SCAN's band edge and HSE06's. The n-type limit lies beyond r²SCAN's own band edge, so such a state could pin the Fermi level sooner. One of the runs for O on La (5−) gave no usable energy, so a cheaper form may have been missed. A hole or an electron in a wide orbital that is made of a band's own states is taken to move with that band's edge from r²SCAN to HSE06. The formation energies above include that change, which is 1.04 eV for N on La (2+)."]}, "run_times": {"this_property": ["Our DFT code, r²SCAN single point (36 atoms, 20 k-points): 28 s on 4 vCPUs (AMD EPYC).", "Our DFT code, HSE06 single point (36 atoms, 32 k-points): 4.6 min on 32 vCPUs (AMD EPYC).", "Our DFT code, r²SCAN single point with band energies (36 atoms, 48 k-points, bands at 4 k-points): 15 s on 16 vCPUs (AMD EPYC).", "Our DFT code, r²SCAN DFPT Γ-point phonons, permittivity and Born charges with their ground state (36 atoms, 60 k-points, further k-points of its own for the field's response): 5.7 min on 16 vCPUs (AMD EPYC).", "pydefect, finite-size charge corrections, 263 runs: 1 to 6 s each on 4 vCPUs, summing to 11 min.", "Our DFT code, r²SCAN single point, 52 runs (1 k-point): from 55 s (108 atoms, charged cell) to 11 min (107 atoms, spin-polarised, charged cell) on 4 vCPUs (Intel Xeon), summing to 2.8 h.", "Its runs, timed or not, include those on the perfect crystal, and any on an element, but not those behind its hull of competing phases."]}}